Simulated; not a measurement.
{"formula": "Ba3Nb2O8", "space_group": "R-3m", "property": "elastic stiffness", "method": {"name": "r²SCAN, from the stresses under strains of about 1% with the atoms relaxed, at 0 K", "program": "dft", "known_error": "In our tests of r²SCAN on semiconductors and insulators without moments, the bulk modulus was typically 6% from the measured one (167 crystals), and the shear modulus 4%, mostly too high (57)."}, "notes": ["The constants are the independent ones, in Voigt's notation, with x along a and y in the plane of a and b.", "The first three moduli are a polycrystal's, as Hill's means of Reuss's and Voigt's bounds, and they give the sound speeds and the Debye temperature. The hydrostatic bulk modulus is a single crystal's, in the limit of zero pressure. The minimum conductivity is Cahill's estimate of what vibrations alone would carry in the same solid fully disordered, at high temperature, and isn't the crystal's.", "An elastically stable crystal can still have unstable vibrations.", "The remaining notes are on the crystal's structure and ground state.", "In a wide-gap oxide of Ti, V, Nb, Ta, Mo or W, the gap in r²SCAN is typically 0 to 15% below the measured edge of absorption, by our tests."], "structure": {"cell": {"a": 6.062, "c": 21.362}, "sites": [["Ba", "3a", 0, 0, 0], ["Ba", "6c", 0, 0, 0.1993], ["Nb", "6c", 0, 0, 0.4056], ["O", "6c", 0, 0, 0.3196], ["O", "18h", 0.1663, 0.8337, 0.5655]], "relaxed_in": "r²SCAN", "starting_structure": "a measured one from the Crystallography Open Database"}, "values": {"bulk_modulus_GPa": 74.1, "shear_modulus_GPa": 27.5, "young_modulus_GPa": 73.4, "poisson_ratio": 0.33, "elastically_stable": true, "elastic_constants_GPa": {"C11": 97.7, "C12": 43.3, "C13": 60.8, "C33": 180, "C44": 23.3, "C14": -4.7}, "density_g_per_cm3": 5.32, "hydrostatic_bulk_modulus_GPa": 69.8, "bulk_modulus_bounds_GPa": [69.8, 78.4], "shear_modulus_bounds_GPa": [26.2, 28.8], "universal_anisotropy_index": 0.63, "bulk_over_shear_modulus": 2.69, "young_moduli_along_x_y_z_GPa": [68.9, 68.9, 128], "linear_compressibilities_along_x_y_z_per_TPa": [6.63, 6.63, 1.08], "longitudinal_sound_speed_km_per_s": 4.56, "transverse_sound_speed_km_per_s": 2.27, "mean_sound_speed_km_per_s": 2.55, "debye_temperature_K": 293, "minimum_lattice_thermal_conductivity_W_per_m_K": 0.75}, "ground_state": {"method": "r²SCAN", "program": "dft", "energy_above_hull_meV_per_atom": 24, "magnetic_order": "none"}, "run_times": {"this_property": ["r²SCAN relaxation in a fixed cell for the elastic constants, 5 runs (13 atoms, 108 k-points): from 4 s (1 step) to 71 s (6 steps) on 16 vCPUs, summing to 2.6 min."]}}